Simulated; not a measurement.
{"formula": "CuMg2Ta2O8", "space_group": "C2/c", "property": "band gap", "method": {"name": "HSE06, without phonons or spin–orbit coupling, but for the values that name the coupling", "program": "dft", "known_error": "In our tests on nine magnetic oxides of copper, HSE06's gap was always wider than the measured one, by 1.4 eV on average."}, "notes": ["The least direct gap is taken within one spin.", "HSE06's band edges were sought on its k-mesh, at points where the ground state's bands lie at or near their edges, and where its own levels pointed to a narrower gap. So a place that symmetry doesn't fix is usually taken from those bands, and is only rough.", "Excitations within a partly filled d shell can absorb light far below this gap.", "That is with the moments along c, and is only an estimate, since a magnet's band edges may be other states in the two methods.", "Coordinates of k are in the reciprocal axes of the conventional cell.", "The remaining notes are on the crystal's structure and ground state.", "r²SCAN can choose the wrong magnetic order, or give one to a crystal that really has none."], "caution": "The crystal's structure or ground state is in some doubt; see the notes after the results.", "structure": {"cell": {"a": 18.887, "b": 5.979, "c": 5.105, "beta": 91.67}, "sites": [["Cu", "4e", 0, 0.1477, 0.25], ["Mg", "8f", 0.2282, 0.1416, 0.2453], ["Ta", "8f", 0.1155, 0.3362, 0.7335], ["O", "8f", 0.0574, 0.132, 0.5632], ["O", "8f", 0.0716, 0.3888, 0.0667], ["O", "8f", 0.1869, 0.398, 0.4492], ["O", "8f", 0.1906, 0.1453, 0.8759]], "relaxed_in": "r²SCAN", "starting_structure": "a calculated one from the Materials Project"}, "values": {"band_gap_eV": 3.52, "gap_type": "indirect, but nearly direct", "valence_top_at": "near k = (0, 0.11, 0.02)", "conduction_bottom_at": "Γ", "least_direct_gap_eV": 3.53, "least_direct_gap_at": "Γ", "band_gap_with_spin_orbit_eV": 3.52, "sizes_of_the_largest_moments_within_atomic_spheres_μB": {"Cu": 0.78}}, "ground_state": {"method": "r²SCAN", "program": "dft", "energy_above_hull_meV_per_atom": 65, "band_gap_eV": 0.94, "band_gap_with_spin_orbit_eV": 0.93, "magnetic_order": "ferromagnetic", "kind_of_order_is_decided_in_this_method": false}, "notes_on_the_results": {"notes": ["At their nearest, the two edges' k-points lie 0.12 Å⁻¹ apart.", "Both edges belong to the minority spin.", "Spin–orbit coupling doesn't change the gap in r²SCAN on this structure, and so is taken not to change HSE06's.", "The remaining notes are on the crystal's structure and ground state.", "The magnetic order is undecided, since the lowest states are too close to rank with confidence."]}, "run_times": {"this_property": ["HSE06 single point with band energies (26 atoms, 24 k-points, bands at 3 k-points, spin-polarised): 58 s on 16 vCPUs (AMD EPYC)."]}}